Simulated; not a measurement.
{"formula": "Ir2ZnB2", "space_group": "I4/mmm", "property": "electric field gradients and quadrupole couplings", "method": {"name": "r²SCAN", "program": "dft", "known_error": "These runs use's own PAW data, which differ from the ground state's."}, "notes": ["The gradients are for atoms at rest. Vzz is the tensor's principal value of largest size. A coupling is the size of eQVzz/h, for the isotope's tabulated quadrupole moment Q (Stone, IAEA, INDC(NDS)-0833, 2021).", "Spin–orbit coupling is left out, which can move the gradients at and beside Ir. In our tests it moved some heavy elements' by next to nothing, and Bi's in Bi₂Se₃ by over half."], "caution": "Some of these results are doubtful; see the notes after them.", "values": {"sites": {"Ir": {"Vzz_1e21_V_per_m2": -9.58, "asymmetry": 0.0, "Vzz_axis": "along c", "isotope": "191Ir", "quadrupole_coupling_size_MHz": 189, "highest_NQR_line_MHz": 94.5}, "Zn": {"Vzz_1e21_V_per_m2": 1.04, "asymmetry": 0.0, "isotope": "67Zn", "quadrupole_coupling_size_MHz": 3.08, "highest_NQR_line_MHz": 0.925}, "B": {"Vzz_1e21_V_per_m2": -1.18, "asymmetry": 0.0, "isotope": "11B", "quadrupole_coupling_size_MHz": 1.16, "highest_NQR_line_MHz": 0.578}}}, "structure": {"cell": {"a": 2.967, "c": 12.608}, "sites": [["Ir", "4e", 0, 0, 0.3729], ["Zn", "2a", 0, 0, 0], ["B", "4d", 0, 0.5, 0.25]], "relaxed_in": "r²SCAN", "starting_structure": "a measured one from the Crystallography Open Database"}, "ground_state": {"method": "r²SCAN", "program": "dft", "energy_above_hull_meV_per_atom": 0, "magnetic_order": "none"}, "notes_on_the_results": {"notes": ["By Löwdin's projections in the DFT code, Ir's d orbitals hold 8.02 electrons, and dxy + dx²−y² − (dxz + dyz)/2 − dz² is +0.17, with z along the axis of Vzz. These counts move charge from anions to cations, so they compare only between sites with like neighbours, and to about 0.03 electron. A positive imbalance makes Vzz more positive, but uneven p orbitals, which aren't counted, often outweigh it.", "The gradient at Ir is less sure than the known error says.", "At Zn and B, a coarser mesh of k-points may change the gradient by up to a quarter, or by 0.04 × 10²¹ V/m² where it is small."]}, "run_times": {"this_property": ["r²SCAN single point with electric field gradients (5 atoms, 6,561 k-points): 27 s on 4 vCPUs (Intel Xeon).", "r²SCAN single point with electric field gradients on a coarser k-mesh as a check (5 atoms, 3,087 k-points): 19 s on 4 vCPUs (Intel Xeon).", "r²SCAN single point (5 atoms, 1,600 k-points): 7 s on 4 vCPUs (AMD EPYC).", "Together these used 3.5 vCPU-minutes."]}}